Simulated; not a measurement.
{"formula": "Ni2ZnAl", "space_group": "Fm-3m", "property": "Bader charges", "method": {"name": "r²SCAN, with Bader's analysis of the density", "program": "our DFT code", "known_error": "In our tests on over 100 crystals, our DFT code's and VASP's mean charges of an element differed by 0.01 e in the median, and by about 0.3 e at most, in perchlorates, where our DFT code's match a calculation with all the electrons."}, "notes": ["A Bader charge is not an oxidation state: in a salt it's usually smaller, and in an alloy it also counts how the atoms share the space.", "Our own script averages the atoms' charges, and gives any maximum of the density on a bond between two like atoms of a non-metal or metalloid to those atoms.", "Electrons between the atoms, as in an electride, count as an atom's unless the density has a maximum there."], "caution": "The crystal's structure or ground state is in some doubt; see the notes after the results.", "structure": {"cell": {"a": 5.712}, "sites": [["Ni", "8c", 0.25, 0.25, 0.25], ["Zn", "4a", 0, 0, 0], ["Al", "4b", 0.5, 0.5, 0.5]], "relaxed_in": "r²SCAN", "starting_structure": "a calculated one from the Alexandria database"}, "values": {"mean_charges_e": {"Ni": -0.99, "Zn": 0.17, "Al": 1.82}, "mean_basin_volumes_Å3": {"Ni": 14.7, "Zn": 11.2, "Al": 6.1}}, "ground_state": {"method": "r²SCAN", "program": "our DFT code", "energy_above_hull_meV_per_atom": 7, "magnetic_order": "none"}, "notes_on_the_results": {"notes": ["The remaining notes are on the crystal's structure and ground state.", "Another structure of this formula, one from Alexandria in space group P4/mmm, lies 7 meV per atom below the crystal."]}, "run_times": {"this_property": ["Our DFT code, r²SCAN single point with Bader charges (4 atoms, 17×17×17 k-mesh): 14 s on 4 vCPUs (Intel Xeon)."]}}